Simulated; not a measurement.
{"formula": "Zr4CoNi", "space_group": "I422", "property": "magnetic ground state among collinear orders", "method": {"name": "r²SCAN", "program": "dft", "known_error": "On metals of V to Ni other than oxides and halides in our tests, it told rightly whether a magnet has a net moment or is an antiferromagnet in 82 of 96, made strong magnets' net moments 14% too large on average, and gave moments to 13 of 22 that have no magnetic order. Its competing phases and elements may have used any of our builds. Put on one zero, their energies agreed within 0.13 meV per atom in nine of ten, but about one magnetic run in fifty ended in another state."}, "notes": ["The moments are spins alone, and a site's is that within a sphere whose radius is about 0.4 of its atom's shortest bond.", "r²SCAN puts the magnetic metals Cr, Fe and Co too low in energy beside many of their compounds, so one that has been made can seem unstable, most of all where that element is among its competing phases.", "Plain r²SCAN's moments in the antiferromagnetic metals that we tested were about right where the measured ones are large, but 1 to 2 μB too high where those are about 2 μB or less. Plain r²SCAN also gives moments, small or large, to many metals that have no magnetic order."], "caution": "Some of these results are doubtful; see the notes after them.", "structure": {"cell": {"a": 6.385, "c": 5.365}, "sites": [["Zr", "8j", 0.1675, 0.6675, 0.25], ["Co", "2a", 0, 0, 0], ["Ni", "2b", 0, 0, 0.5]], "relaxed_in": "r²SCAN", "starting_structure": "a calculated one from the Materials Project"}, "values": {"magnetic_order": "antiferromagnetic", "kind_of_order_is_decided_in_this_method": true, "net_moment_μB_per_formula_unit": 0.0, "site_moments_μB": {"Co": [0.68, -0.68], "Ni": [0.03, -0.03]}, "list_of_orders": [{"order": "the ground state's order (spins opposed in all of the Co–Co pairs at 5.25 Å and none at 5.36 Å)", "energy_meV_per_magnetic_atom": -10.6}, {"order": "spins opposed in half of the Co–Co pairs at 5.25 Å and none at 5.36 Å", "energy_meV_per_magnetic_atom": -1.5}, {"order": "parallel spins (0.4 μB on Co)", "energy_meV_per_magnetic_atom": -0.4}, {"order": "no moments", "energy_meV_per_magnetic_atom": 0}]}, "ground_state": {"method": "r²SCAN", "program": "dft", "energy_above_hull_meV_per_atom": 32}, "notes_on_the_results": {"notes": ["By their coarse meshes of k-points, the list's energies can be several meV off.", "Spins are opposed in all of the Co–Co pairs at 5.25 Å and in none at 5.36 Å. The spins form alternating (100) layers, 3.2 Å apart.", "This is the lowest state found from 11 collinear starts. The list's distances and energies, per Co, are from rougher runs with fewer k-points, on the structure relaxed from parallel spins. With the full k-points, and relaxed only where that promised a gain, this state lies 7.9 meV per Co below parallel spins. Relaxing this order promised next to no gain, so its structure is the one to which the parallel start relaxed."]}}